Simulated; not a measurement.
{"formula": "RhSi", "space_group": "P2_13", "property": "electric field gradients and quadrupole couplings", "method": {"name": "r²SCAN", "program": "dft", "known_error": "In our tests on 74 crystals, 83 quadrupole couplings of various elements lay typically 10% from the measured ones, and within 25% four times in five, though small ones can be far off."}, "notes": ["The gradients are for atoms at rest. Vzz is the tensor's principal value of largest size.", "The remaining notes are on the crystal's structure and ground state.", "A real form can lie above another if it is made at high pressure or temperature. DFT can also misrank two forms, as r²SCAN puts rutile above anatase, and hcp Co above bcc."], "caution": "Some of these results are doubtful; see the notes after them.", "structure": {"cell": {"a": 4.682}, "sites": [["Rh", "4a", 0.0974, 0.0974, 0.0974], ["Si", "4a", 0.408, 0.408, 0.408]], "relaxed_in": "r²SCAN", "starting_structure": "a calculated one from the Materials Project"}, "values": {"sites": {"Rh": {"Vzz_1e21_V_per_m2": 2.27, "asymmetry": 0.0, "Vzz_axis": "along ⟨111⟩ (towards a neighbouring Si)"}, "Si": {"Vzz_1e21_V_per_m2": -1.29, "asymmetry": 0.0}}}, "ground_state": {"method": "r²SCAN", "program": "dft", "energy_above_hull_meV_per_atom": 39, "magnetic_order": "none"}, "notes_on_the_results": {"notes": ["Among the atoms of Rh, Vzz lies along 4 different directions.", "By Löwdin's projections, Rh's d orbitals hold 8.42 electrons, and dxy + dx²−y² − (dxz + dyz)/2 − dz² is +0.03, with z along the axis of Vzz. These counts move charge from anions to cations, so they compare only between sites with like neighbours, and to about 0.03 electron. A positive imbalance makes Vzz more positive, but uneven p orbitals, which aren't counted, often outweigh it.", "At Si, a coarser mesh of k-points may change the gradient by up to a quarter, or by 0.04 × 10²¹ V/m² where it is small.", "The remaining notes are on the crystal's structure and ground state.", "The crystal lies 39 meV per atom above another structure of this formula, one from the Materials Project in space group Pnma."]}, "run_times": {"this_property": ["r²SCAN single point with electric field gradients (8 atoms, 4,000 k-points): 11 s on 16 vCPUs (AMD EPYC).", "r²SCAN single point with electric field gradients (8 atoms, 2,000 k-points): 17 s on 4 vCPUs (AMD EPYC).", "r²SCAN single point (8 atoms, 864 k-points): 12 s on 4 vCPUs (AMD EPYC).", "Together these used 4.9 vCPU-minutes."]}}